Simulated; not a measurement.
{"formula": "CuAlS2", "space_group": "P-4m2", "property": "point defect", "of": {"defect": "F on S's site"}, "method": {"name": "r²SCAN supercell at one k-point, searched from several starting structures in PBEsol, corrected for its size, and set against HSE06's band edges", "program": "VASP 6.6.1, with our DFT code for the band edges and the permittivity, and pydefect 0.10.1 for the correction"}, "notes": ["Charges from +1 to −3 were calculated, in a supercell of 48 atoms whose images lie 9.9 Å apart. There, at one mean-value k-point, away from Γ, VASP relaxed 20 defect structures with PBEsol, and then, with r²SCAN, the best at each charge that the defect held. A relaxation stops, often at its first step in the second functional, once it is predicted to gain under 4 meV more in the first or 8 meV in the second, and that gain is counted. One that runs out of steps may have up to 50 meV left. The size correction (after Kumagai and Oba) uses a static permittivity of 7.7 to 8.2 by axis.", "Aligned by the mean electrostatic potential, HSE06's valence-band top lies 0.79 eV below r²SCAN's, and its conduction-band bottom 0.01 eV below r²SCAN's, whose gap is 1.97 eV with the supercell's settings. Unless it is said below, a deep level stays put while those edges move, so its depth changes by that edge's shift.", "F₂ is taken as no richer than at 1000 K and 1 bar, and all else is at 0 K.", "The remaining notes are on the crystal's structure and ground state.", "r²SCAN puts Cu's and Ag's filled d levels too high, so such a compound's gap is typically 0.6 to 1.1 eV too narrow, and can close."], "caution": "Some of these results are doubtful; see the notes after them.", "structure": {"cell": {"a": 3.709, "c": 5.326}, "sites": [["Cu", "1a", 0, 0, 0], ["Al", "1c", 0.5, 0.5, 0.5], ["S", "2g", 0, 0.5, 0.2529]], "relaxed_in": "r²SCAN", "starting_structure": "a calculated one from the Open Quantum Materials Database"}, "values": {"host_band_gap_eV": 2.76, "stable_charges": [1, -1], "transition_levels": [{"charges": "+1/-1", "above_valence_band_eV": 1.71, "below_conduction_band_eV": 1.04}], "formation_energy_with_fermi_level_at_valence_band_top_eV": {"+1": 0.83, "-1": 4.25, "-2": 7.5, "-3": 10.71}, "formation_energy_with_fermi_level_in_mid_gap_eV": 2.21, "growth_for_these_energies": {"favours_the_defect": "most", "chemical_potentials_from_elements_at_0_K_eV": {"F": -4.78, "S": -1.34}, "in_equilibrium_with": ["elemental Cu", "solid CuAl₅S₈ from the Materials Project", "solid AlF₃ from the Materials Project"]}}, "ground_state": {"method": "r²SCAN", "program": "our DFT code", "energy_above_hull_meV_per_atom": 13, "magnetic_order": "none"}, "notes_on_the_results": {"notes": ["The level (+1/−1) takes more than one electron at once (negative U), and there the charge 0 lies 0.30 eV higher with its electron self-trapped (and its self-interaction taken out).", "At a charge of +1, it has 2 Al at 1.86 Å, where S had 2 Al at 2.27 Å and 2 Cu at 2.29 Å (of which 2 Cu are now 3.48 Å away), and lies 0.8 Å off the site. At a charge of −1, it has 2 Al at 1.73 to 1.90 Å, where S had 2 Al at 2.27 Å and 2 Cu at 2.29 Å (of which 2 Cu are now 2.92 Å away), and lies 1.4 Å off the site, and one Al atom has moved 0.7 Å towards the defect's site.", "The following capture's numbers are only for information, and aren't settled, since one of its two states is never stable. At a charge of 0 the defect can capture a hole from the valence-band top, which frees 2.02 eV. The atoms then move, by 3.1 amu^½ Å in mass-weighted distance, and give 0.87 eV to phonons, so the emission peaks at 1.14 eV. Of that relaxation, 0.09 eV is the correction for the cell's size, mostly for the ions' polarisation beyond it. The motion and its forces are only those within the cell. By the forces that set off that motion, the phonons' mean energy is 39 meV, and so the Huang–Rhys factor is 22. That makes the band 0.44 eV wide at half its height in the cold, and 0.54 eV at 300 K. The two states' parabolas cross 0.37 eV up, which is the classical barrier to capture without light. Any error in HSE06's gap passes into these energies. This capture is at the level (+1/0), 2.02 eV above the valence-band top and 0.74 eV below the conduction-band bottom. That isn't among the levels above, since the state at a charge of 0 misses being stable by 0.30 eV where it comes nearest. In that state the electron traps itself. 32% of its orbital is on one Al, with 26% in all on three S and 7% on one F nearby. The Al's bond to F, of 1.86 Å, lengthens by 0.18 Å, and its 3 bonds to S, of 2.24 to 2.28 Å, lengthen by 0.15 Å. The Al moves 0.27 Å relative to those neighbours.", "At a charge of −3 at least one starting structure didn't settle, or rearranged the whole cell, and is left out.", "With the Fermi level at the valence-band top, the formation energy is 2.85 eV at a charge of 0. By these runs that charge is never stable.", "The size correction reaches 2.0 eV, so the energy at a charge of −3 is less sure. Only the nearest neighbours are listed, so longer bonds may be left out. HSE06 often makes so wide a gap too narrow, by a few tenths of an eV or, in the widest, by over 2 eV, so levels may lie further from one edge or both than is given, and one just inside the true gap may be missed. The edges' error also passes into the formation energies of charged states, and of those with a shallow or localised carrier.", "The remaining notes are on the crystal's structure and ground state.", "The crystal lies 13 meV per atom above another structure of this formula, a measured one (COD 9009930) in space group I-42d."], "on_the_method": {"known_error": "Twenty donors' levels were 0.15 eV from measured ones on average, but the seven deeper than 0.1 eV were 0.4 off and the worst 1.4; formation energies were 0.5 eV off for Schottky and Frenkel pairs, nearly all in halides, and a like calculation of neutral oxygen vacancies was 0.8 eV off."}}, "run_times": {"this_property": ["Our DFT code, r²SCAN single point (4 atoms, 108 k-points): 5 s on 4 vCPUs (AMD EPYC).", "Our DFT code, HSE06 single point with band energies (4 atoms, 108 k-points, bands at 1 k-point): 11 s on 16 vCPUs (AMD EPYC).", "Our DFT code, r²SCAN single point with band energies (4 atoms, 256 k-points, bands at 4 k-points): 6 s on 4 vCPUs (AMD EPYC).", "Our DFT code, r²SCAN DFPT Γ-point phonons, permittivity and Born charges with their ground state (4 atoms, 192 k-points, further k-points of its own for the field's response): 41 s on 4 vCPUs (AMD EPYC).", "pydefect, finite-size charge corrections, 24 runs: 2 s each on 4 vCPUs, summing to 48 s.", "Its runs, timed or not, include those on the perfect crystal, and any on an element, but not those behind its hull of competing phases."]}}